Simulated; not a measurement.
{"formula": "Ba2Mg16In", "space_group": "R3m", "property": "relaxed structure and formation energy", "method": {"name": "r²SCAN", "program": "dft", "known_error": "On alloys and other crystals with few anions or none in our tests, it missed measured formation enthalpies by 0.05 eV per atom and volumes by 1.5% on average. Its competing phases and elements may have used any of our builds. Put on one zero, their energies agreed within 0.13 meV per atom in nine of ten, but about one magnetic run in fifty ended in another state."}, "notes": ["A learned potential took the relaxation's first steps, and DFT finished it. No distortion of lower symmetry was looked for, except any that an order of spins or orbitals brings, so the crystal may be unstable against one.", "The hull is built from a list of measured and predicted phases of these elements, in the same method. Most of those were relaxed by a learned potential and then loosely by DFT, which in a few left the potential's cell as it was.", "The states at the Fermi level are averaged over about 0.1 eV.", "A label such as Ba1 counts that element's sites, in the structure's order.", "The formation energy is relative to bcc Ba, hcp Mg and tetragonal In.", "Our list of phases has no other structure of this formula, so none was compared."], "structure": {"cell": {"a": 10.581, "c": 15.53}, "sites": [["Ba", "3a", 0, 0, 0], ["Ba", "3a", 0, 0, 0.3282], ["Mg", "3a", 0, 0, 0.5725], ["Mg", "9b", 0.1666, 0.8334, 0.4975], ["Mg", "9b", 0.1672, 0.8328, 0.1521], ["Mg", "9b", 0.1665, 0.8335, 0.8424], ["Mg", "18c", 0, 0.2922, 0.6639], ["In", "3a", 0, 0, 0.7652]], "relaxed_in": "r²SCAN", "before_relaxation": {"source": "a calculated one from the Alexandria database", "space_group": "R3m", "cell": {"a": 10.61, "c": 15.535}, "sites": [["Ba", "3a", 0, 0, 0], ["Ba", "3a", 0, 0, 0.3283], ["Mg", "3a", 0, 0, 0.5706], ["Mg", "9b", 0.1663, 0.8337, 0.4973], ["Mg", "9b", 0.1666, 0.8334, 0.1506], ["Mg", "9b", 0.1689, 0.8311, 0.8429], ["Mg", "18c", 0, 0.2943, 0.6637], ["In", "3a", 0, 0, 0.765]]}}, "values": {"formation_energy_eV_per_atom": -0.101, "energy_above_hull_meV_per_atom": 7, "cohesive_energy_eV_per_atom": 1.88, "band_gap_eV": 0.0, "states_at_fermi_level_per_eV_per_atom": 0.45, "unenhanced_sommerfeld_coefficient_mJ_per_K2_per_mol_of_atoms": 1.07, "density_g_per_cm3": 2.57, "volume_Å3_per_atom": 26.42, "magnetic_order": "none", "dimensions_of_bonding": 3, "is_polar": true, "nearest_neighbours_Å": {"Mg–In": 2.99, "Mg–Mg": 3.04, "Ba–In": 3.65, "Ba–Mg": 3.76}, "neighbours": {"Ba1": "1 In at 3.65 Å and 18 Mg at 3.76 to 4.10 Å", "Ba2": "19 Mg at 3.76 to 4.11 Å", "Mg1": "1 In at 2.99 Å, 12 Mg (3 at 3.27, 3 at 3.33 and 6 at 3.40 Å) and 1 Ba at 3.79 Å", "Mg2": "9 Mg at 3.04 to 3.27 Å, 1 In at 3.22 Å and 2 Ba at 4.03 Å [icosahedron]", "Mg3": "9 Mg at 3.05 to 3.33 Å and 3 Ba (1 at 3.87, 1 at 3.90 and 1 at 4.11 Å) [distorted icosahedron]", "Mg4": "8 Mg at 3.06 to 3.26 Å, 1 In at 3.28 Å and 3 Ba (1 at 3.87, 1 at 3.91 and 1 at 4.10 Å) [distorted icosahedron]", "Mg5": "9 Mg at 3.04 to 3.40 Å, 1 In at 3.47 Å and 2 Ba at 3.76 Å [distorted icosahedron]", "In": "13 Mg at 2.99 to 3.47 Å and 1 Ba at 3.65 Å"}, "lowest_mixture_of_other_formulas": [{"formula": "BaMg11", "space_group": "I4_1/amd", "share_of_atoms": 0.568, "formation_energy_eV_per_atom": -0.057, "structure_is_from": "Alexandria"}, {"formula": "Ba2Mg17", "space_group": "R-3m", "share_of_atoms": 0.3, "formation_energy_eV_per_atom": -0.068, "structure_is_from": "the Materials Project"}, {"formula": "BaMg2In2", "space_group": "I4/mmm", "share_of_atoms": 0.132, "formation_energy_eV_per_atom": -0.421, "structure_is_from": "the Materials Project"}], "energy_above_that_mixture_meV_per_atom": 7}, "notes_on_the_results": {"notes": ["The relaxed crystal is itself among the listed phases, one from Alexandria.", "No moments survive from a start with parallel spins."]}, "run_times": {"relaxation_and_ground_state": ["The learned potential PET-MAD, first guess at the structure, which DFT may not use (19 atoms): 16 s on 4 vCPUs (AMD EPYC).", "r²SCAN single point, 2 runs (19 atoms): 17 s (80 k-points, light settings) and 34 s (3×3×3 k-mesh, spin-polarised) on 4 vCPUs (AMD EPYC).", "r²SCAN single point, 2 runs (19 atoms): 15 s (6×6×6 k-mesh) and 16 s (80 k-points, spin-polarised, light settings) on 16 vCPUs (AMD EPYC).", "r²SCAN relaxation (19 atoms, 108 k-points, 4 steps): 15 s on 16 vCPUs (AMD EPYC).", "r²SCAN single point with band energies (19 atoms, 108 k-points, bands at 69 k-points): 23 s on 16 vCPUs (AMD EPYC).", "Together these used 23 vCPU-minutes."]}}